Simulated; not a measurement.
{"material": "W(110) on V-ended V₂AlC(0001) (211 MAX structure)", "family": "metal films on conducting carbides and nitrides", "design": {"metal": "W(110)", "substrate": "V2AlC(0001):V"}, "interface": "W(110) on V-ended V₂AlC(0001) (211 MAX structure)", "metal_structure": "bcc", "model": "A clean film on a clean face, at 0 K. It is strained to a common cell with at least six of its atoms to a layer, and never to a smaller one or a multiple of that, even where the two lattices match, so it usually meets the face at many different sites. The work of adhesion is the work to part them, or twice the metal's surface energy if that is less. The contact angle follows from it by the Young–Dupré equation.", "method": "r²SCAN+rVV10 with PAW at 450 eV, in the DFT code. The learned potential PET-MAD searched for the face's reconstruction and the film's placing, and DFT relaxed the lowest that it found, with the ceramic's lower half held and the film's outer layers rigid. There is no dipole correction. Each material's crystal and surface energy, and an insulator's band edges, were calculated once beforehand, and aren't among this design's timed runs.", "check_against_measurements": {"summary": "The work of adhesion was compared with published wetting, mostly read at second hand (Samsonov 1980, Xiao 1996, Nicholas 1998, Frage 2002, and others). Nearly all is of liquid drops, whose works were divided by 0.78, the median ratio of the liquids' measured tensions to the calculated surface energies. Only six pairs on these crystals were scored, too few for a verdict. Changes between Ag, Cu, Co and Ni on TiN were 0.89 J/m² off, against 1.68 for predicting none. The one change of substrate was 2.7 J/m² off, against a single doubtful angle for Co on ZrN, so the least change is supported only for a change of metal. On TiN and TiC, Ag, Cu, Co and Sn came out 0.5 to 1.2 J/m² too high. Pairs that reacted in the laboratory or were disputed were left out, though some are allowed here, such as Co on TiC. The angle was not scored, and the height is unchecked. Those six are all on the rock salt structure. Two that were found later, Cu on Mo₂C and Ag on Ti₂SnC, were missed by 0.1 and 0.2 J/m². The second was calculated to wet fully, so its value is just twice silver's surface energy. The other structures are unchecked, as are films of Sb, Bi and compounds.", "properties": {"work of adhesion": {"bar": "missed, with an error in a change of 1.30 J/m² where at most 0.45 was allowed, on 4 independent changes where 8 were needed", "least_change_taken_as_resolved": "1.5 J/m²"}}}, "warnings": ["This face's ending names its highest atoms, or an ionic crystal's highest cation, which needn't make up its whole outer plane."], "work_of_adhesion_J_per_m2": 5.87, "work_to_part_J_per_m2": 5.87, "work_to_part_before_sides_relax_J_per_m2": 6.22, "work_to_part_by_PET_MAD_J_per_m2": 5.7, "given_back_as_sides_relax_J_per_m2": {"film": 0.15, "ceramic": 0.2}, "contact_angle_degrees": 60, "metal_surface_energy_J_per_m2": 3.91, "ceramic_surface_energy_mean_of_both_faces_J_per_m2": 2.72, "first_layer_above_highest_ceramic_atom_angstrom": 2.26, "first_layer_to_nearest_ceramic_atom": {"W–Al": {"least_angstrom": 6.77, "mean_angstrom": 6.82, "film_atoms": 10, "film_atoms_near_the_least": 10, "near_means_within_angstrom": 0.35}, "W–V": {"least_angstrom": 2.46, "mean_angstrom": 2.59, "film_atoms": 10, "film_atoms_near_the_least": 10, "near_means_within_angstrom": 0.35}, "W–C": {"least_angstrom": 3.5, "mean_angstrom": 3.58, "film_atoms": 10, "film_atoms_near_the_least": 10, "near_means_within_angstrom": 0.35}}, "in_the_top_angstrom_of_a_cell_of_the_bare_face": "1 V", "area_angstrom2": 71.8, "film_principal_strains": [0.056, -0.0374], "angle_as_laid_between_film_shortest_in_plane_bond_and_face_shortest_repeat_degrees": 15.3, "k_mesh": [4, 3, 1], "crystals": ["V₂AlC is indexed in P63/mmc, with a = 2.880 Å, c = 13.098 Å, as DFT relaxed it. It started from the Materials Project's entry mp-1025497, which PET-MAD relaxed first."], "structure_relaxed_by_PET_MAD": {"cell_angstrom": [[-1.44, 7.482, 0.0], [-8.64, -4.988, 0.0], [0.0, 0.0, 31.022]], "elements": ["Al", "Al", "Al", "Al", "Al", "Al", "Al", "Al", "Al", "Al", "V", "V", "V", "V", "V", "V", "V", "V", "V", "V", "C", "C", "C", "C", "C", "C", "C", "C", "C", "C", "V", "V", "V", "V", "V", "V", "V", "V", "V", "V", "Al", "Al", "Al", "Al", "Al", "Al", "Al", "Al", "Al", "Al", "V", "V", "V", "V", "V", "V", "V", "V", "V", "V", "C", "C", "C", "C", "C", "C", "C", "C", "C", "C", "V", "V", "V", "V", "V", "V", "V", "V", "V", "V", "W", "W", "W", "W", "W", "W", "W", "W", "W", "W", "W", "W", "W", "W", "W", "W", "W", "W", "W", "W", "W", "W", "W", "W", "W", "W", "W", "W", "W", "W", "W", "W", "W", "W", "W", "W", "W", "W", "W", "W"], "positions_angstrom": [[-7.199, -0.832, 5.5], [-8.639, 1.662, 5.5], [-4.319, -0.832, 5.5], [-5.759, 1.662, 5.5], [-7.199, 4.156, 5.5], [-2.879, 1.662, 5.5], [-4.319, 4.156, 5.5], [-8.639, -3.327, 5.5], [-1.439, 4.156, 5.5], [-2.879, 6.65, 5.5], [-5.76, -1.663, 7.651], [-7.2, 0.832, 7.651], [-2.88, -1.663, 7.651], [-4.32, 0.832, 7.651], [-5.76, 3.326, 7.651], [-1.44, 0.832, 7.651], [-2.88, 3.326, 7.651], [-7.2, -4.157, 7.651], [-8.64, -1.663, 7.651], [-1.44, 5.82, 7.651], [-7.2, -2.494, 8.779], [-8.64, -0.0, 8.779], [-4.32, -2.494, 8.779], [-5.76, -0.0, 8.779], [-7.2, 2.494, 8.779], [-2.88, -0.0, 8.779], [-4.32, 2.494, 8.779], [-0.0, -0.0, 8.779], [-1.44, 2.494, 8.779], [-2.88, 4.988, 8.779], [-7.2, -0.831, 9.905], [-8.64, 1.663, 9.905], [-4.32, -0.831, 9.905], [-5.76, 1.663, 9.905], [-5.76, -3.326, 9.905], [-2.88, 1.663, 9.905], [-4.32, 4.157, 9.905], [-8.64, -3.326, 9.905], [-1.44, 4.157, 9.905], [-1.44, -0.831, 9.905], [-5.762, -1.668, 12.075], [-7.199, 0.826, 12.072], [-4.323, 5.824, 12.067], [-4.321, 0.836, 12.068], [-5.765, 3.329, 12.071], [-1.435, 0.83, 12.068], [-2.886, 3.332, 12.069], [-8.635, 3.316, 12.076], [-8.641, -1.67, 12.078], [-1.438, 5.816, 12.071], [-7.195, -0.839, 14.251], [-8.63, 1.636, 14.261], [-4.328, -0.819, 14.241], [-5.762, 1.673, 14.25], [-7.2, 4.15, 14.268], [-2.861, 1.675, 14.238], [-4.336, 4.177, 14.255], [-8.617, -3.36, 14.25], [-1.454, 4.143, 14.248], [-2.878, 6.646, 14.249], [-7.201, -2.53, 15.376], [-8.63, -0.026, 15.384], [-5.792, 5.01, 15.378], [-5.734, 0.019, 15.364], [-7.181, 2.47, 15.366], [-2.844, 0.041, 15.352], [-4.326, 2.524, 15.326], [-1.412, 7.421, 15.38], [-1.44, 2.488, 15.361], [-2.941, 4.997, 15.38], [-5.827, -1.638, 16.528], [-7.171, 0.8, 16.521], [-4.418, 5.917, 16.491], [-4.268, 0.89, 16.465], [-5.751, 3.353, 16.541], [-1.331, 0.843, 16.504], [-2.909, 3.322, 16.528], [-8.598, 3.255, 16.565], [-8.638, -1.699, 16.484], [-1.478, 5.706, 16.48], [-8.965, 6.806, 18.828], [-6.29, 7.434, 18.81], [-3.685, 8.258, 18.824], [-9.488, 4.127, 18.809], [-6.664, 4.721, 18.794], [-3.833, 5.382, 18.84], [-9.86, 1.42, 18.86], [-7.186, 2.054, 18.854], [-5.877, 10.18, 18.84], [-11.683, 6.033, 18.781], [-10.162, 7.778, 21.066], [-7.434, 8.502, 21.07], [-4.707, 9.243, 21.063], [-10.602, 5.032, 21.059], [-7.859, 5.763, 21.047], [-5.124, 6.481, 21.059], [-11.035, 2.293, 21.065], [-8.288, 3.052, 21.064], [-5.557, 3.76, 21.059], [-2.806, 4.51, 21.065], [-9.014, 6.762, 23.287], [-6.278, 7.51, 23.287], [-3.542, 8.259, 23.287], [-9.446, 4.019, 23.287], [-6.71, 4.767, 23.287], [-3.974, 5.515, 23.287], [-9.878, 1.275, 23.287], [-7.142, 2.023, 23.287], [-5.846, 10.254, 23.287], [-11.75, 6.014, 23.287], [-10.166, 7.76, 25.522], [-7.43, 8.508, 25.522], [-4.694, 9.256, 25.522], [-10.598, 5.016, 25.522], [-7.862, 5.765, 25.522], [-5.126, 6.513, 25.522], [-11.03, 2.273, 25.522], [-8.294, 3.021, 25.522], [-5.558, 3.769, 25.522], [-2.822, 4.518, 25.522]]}, "structure_relaxed_by_DFT": {"cell_angstrom": [[-1.44, 7.482, 0.0], [-8.64, -4.988, 0.0], [0.0, 0.0, 31.022]], "elements": ["Al", "Al", "Al", "Al", "Al", "Al", "Al", "Al", "Al", "Al", "V", "V", "V", "V", "V", "V", "V", "V", "V", "V", "C", "C", "C", "C", "C", "C", "C", "C", "C", "C", "V", "V", "V", "V", "V", "V", "V", "V", "V", "V", "Al", "Al", "Al", "Al", "Al", "Al", "Al", "Al", "Al", "Al", "V", "V", "V", "V", "V", "V", "V", "V", "V", "V", "C", "C", "C", "C", "C", "C", "C", "C", "C", "C", "V", "V", "V", "V", "V", "V", "V", "V", "V", "V", "W", "W", "W", "W", "W", "W", "W", "W", "W", "W", "W", "W", "W", "W", "W", "W", "W", "W", "W", "W", "W", "W", "W", "W", "W", "W", "W", "W", "W", "W", "W", "W", "W", "W", "W", "W", "W", "W", "W", "W"], "positions_angstrom": [[-7.199, -0.832, 5.5], [-8.639, 1.662, 5.5], [-4.319, -0.832, 5.5], [-5.759, 1.662, 5.5], [-7.199, 4.156, 5.5], [-2.879, 1.662, 5.5], [-4.319, 4.156, 5.5], [-8.639, -3.327, 5.5], [-1.439, 4.156, 5.5], [-2.879, 6.65, 5.5], [-5.76, -1.663, 7.651], [-7.2, 0.832, 7.651], [-2.88, -1.663, 7.651], [-4.32, 0.832, 7.651], [-5.76, 3.326, 7.651], [-1.44, 0.832, 7.651], [-2.88, 3.326, 7.651], [-7.2, -4.157, 7.651], [-8.64, -1.663, 7.651], [-1.44, 5.82, 7.651], [-7.2, -2.494, 8.779], [-8.64, -0.0, 8.779], [-4.32, -2.494, 8.779], [-5.76, -0.0, 8.779], [-7.2, 2.494, 8.779], [-2.88, -0.0, 8.779], [-4.32, 2.494, 8.779], [-0.0, -0.0, 8.779], [-1.44, 2.494, 8.779], [-2.88, 4.988, 8.779], [-7.2, -0.831, 9.905], [-8.64, 1.663, 9.905], [-4.32, -0.831, 9.905], [-5.76, 1.663, 9.905], [-5.76, -3.326, 9.905], [-2.88, 1.663, 9.905], [-4.32, 4.157, 9.905], [-8.64, -3.326, 9.905], [-1.44, 4.157, 9.905], [-1.44, -0.831, 9.905], [-5.761, -1.668, 12.054], [-7.2, 0.82, 12.054], [-4.32, 5.828, 12.05], [-4.319, 0.835, 12.049], [-5.766, 3.328, 12.052], [-1.437, 0.83, 12.052], [-2.89, 3.333, 12.05], [-8.636, 3.315, 12.056], [-8.643, -1.671, 12.06], [-1.441, 5.817, 12.056], [-7.203, -0.848, 14.212], [-8.63, 1.633, 14.216], [-4.33, -0.817, 14.2], [-5.764, 1.667, 14.199], [-7.206, 4.157, 14.22], [-2.869, 1.676, 14.193], [-4.341, 4.183, 14.21], [-8.62, -3.356, 14.208], [-1.459, 4.141, 14.208], [-2.882, 6.647, 14.214], [-7.203, -2.527, 15.345], [-8.635, -0.038, 15.341], [-5.803, 5.015, 15.335], [-5.74, 0.024, 15.324], [-7.18, 2.47, 15.321], [-2.857, 0.045, 15.312], [-4.333, 2.532, 15.286], [-1.406, 7.422, 15.339], [-1.444, 2.482, 15.326], [-2.951, 4.995, 15.347], [-5.834, -1.633, 16.488], [-7.188, 0.799, 16.473], [-4.443, 5.924, 16.46], [-4.282, 0.909, 16.431], [-5.763, 3.358, 16.482], [-1.335, 0.837, 16.458], [-2.915, 3.314, 16.481], [-8.587, 3.262, 16.512], [-8.654, -1.712, 16.465], [-1.479, 5.698, 16.447], [-8.951, 6.807, 18.768], [-6.281, 7.423, 18.752], [-3.656, 8.27, 18.773], [-9.47, 4.118, 18.762], [-6.668, 4.727, 18.755], [-3.865, 5.418, 18.798], [-9.835, 1.41, 18.801], [-7.165, 2.045, 18.792], [-5.869, 10.193, 18.785], [-11.687, 6.062, 18.755], [-10.148, 7.778, 20.998], [-7.423, 8.503, 20.998], [-4.694, 9.251, 20.993], [-10.588, 5.033, 20.994], [-7.851, 5.763, 20.985], [-5.119, 6.49, 20.996], [-11.02, 2.297, 21.002], [-8.273, 3.052, 20.997], [-5.547, 3.758, 20.995], [-2.797, 4.516, 21.005], [-9.004, 6.766, 23.217], [-6.268, 7.514, 23.217], [-3.532, 8.262, 23.217], [-9.436, 4.022, 23.217], [-6.7, 4.771, 23.217], [-3.964, 5.519, 23.217], [-9.868, 1.279, 23.217], [-7.132, 2.027, 23.217], [-5.836, 10.258, 23.217], [-11.74, 6.018, 23.217], [-10.156, 7.764, 25.452], [-7.42, 8.512, 25.452], [-4.684, 9.26, 25.452], [-10.588, 5.02, 25.452], [-7.852, 5.768, 25.452], [-5.116, 6.516, 25.452], [-11.02, 2.276, 25.452], [-8.284, 3.025, 25.452], [-5.548, 3.773, 25.452], [-2.812, 4.521, 25.452]]}, "notes_on_the_results": {"warnings": ["The ceramic itself would cleave for less than the work of adhesion, at 5.44 J/m²."]}, "run_times": ["search of a film's placings with PET-MAD (120 atoms): 43 s on 16 vCPUs (Intel Xeon).", "r²SCAN+rVV10 relaxation of a slab, 5 runs (40 to 120 atoms): 44 to 382 s each on 16 vCPUs (AMD EPYC, Intel Xeon)."]}